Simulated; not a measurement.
{"formula": "NiCu4Zn15", "space_group": "P4/mmm", "property": "orbital make-up of the electronic states", "method": {"name": "r²SCAN, with Löwdin's projections of the states", "program": "our DFT code", "known_error": "In our tests on 61 crystals, our DFT code and VASP agreed within 0.05 eV on a centre and 1 point on a share nine times in ten, but another choice of orbitals often changes a share by 10 to 60% of itself, and typically moves a centre by 0.1 eV, or by 0.3 for an early metal's d and 0.7 for a metal's p."}, "notes": ["Our DFT code projects the states on free atoms' orbitals, made orthogonal by Löwdin's method, and our own script averages over energy, so counts and shares are approximate.", "A shell's centre is the mean energy of the middle 80% of its filled states, over all its element's atoms, and its marks are the means around their 10% and 90% points. Its count includes its share of the bonds, so a formally empty shell has one too.", "In our tests against measurement (in arXiv:1505.05245 and arXiv:2007.11150), r²SCAN put the d states of Zn and Cd 1.6 to 3.2 eV too high.", "Energies are from the Fermi level, and states are counted down to −12 eV, or −17 for Zn 3d. A shell may have gaps between its marks, so its centre is a mean and needn't be a level. Weight in a distant band can pull a mark far out, and the centre too.", "Densities of states are of both spins, and are converged to about 5%, except beside narrow peaks and in dips. Those at the Fermi level are averaged over about 0.1 eV, so beside a steep edge they take in its tail."], "caution": "Some of these results are doubtful; see the notes after them.", "values": {"filled_shells": {"Ni 3d": {"electrons_per_atom": 9.1, "centre_eV": -1.87, "lower_mark_eV": -3.1, "upper_mark_eV": -0.9}, "Cu 3d": {"electrons_per_atom": 9.8, "centre_eV": -3.69, "lower_mark_eV": -4.5, "upper_mark_eV": -2.9}, "Zn 3d": {"electrons_per_atom": 10.0, "centre_eV": -8.04, "lower_mark_eV": -8.7, "upper_mark_eV": -7.4}}, "states_at_the_fermi_level_per_eV_per_atom": 0.21, "mean_states_per_eV_per_atom_in_ranges_from_the_fermi_level": {"−1.5 to 0 eV": 0.33, "−0.3 to 0 eV": 0.25, "0 to 0.3 eV": 0.22, "0 to 1.5 eV": 0.26}, "shares_at_the_fermi_level_percent": {"Ni 3d": 9, "Cu 3d": 4, "Zn 3d": 2, "the rest": 85}, "states_at_the_fermi_level_per_eV_per_atom_of_its_element": {"Ni 3d": 0.38, "Cu 3d": 0.045, "Zn 3d": 0.005}}, "structure": {"cell": {"a": 3.735, "c": 18.625}, "sites": [["Ni", "1a", 0, 0, 0], ["Cu", "2g", 0, 0, 0.1984], ["Cu", "2g", 0, 0, 0.3995], ["Zn", "1c", 0.5, 0.5, 0], ["Zn", "2e", 0, 0.5, 0.5], ["Zn", "2h", 0.5, 0.5, 0.1982], ["Zn", "2h", 0.5, 0.5, 0.3994], ["Zn", "4i", 0, 0.5, 0.0973], ["Zn", "4i", 0, 0.5, 0.2987]], "relaxed_in": "r²SCAN", "starting_structure": "a calculated one from the Alexandria database"}, "ground_state": {"method": "r²SCAN", "program": "our DFT code", "energy_above_hull_meV_per_atom": 49, "magnetic_order": "none"}, "notes_on_the_results": {"notes": ["Within 1.5 eV of the Fermi level the density of states, per eV and atom and averaged over about 0.1 eV, is highest (0.49) at the lower end of that range. Within 1.5 eV of the Fermi level it is lowest (0.21) at +0.25 eV.", "The rest of the states lies in shells that aren't named, such as most elements' outer s, or in no orbital, as between the atoms. At the Fermi level it is so large that the named shells are a poor description. Most metals' empty p shells aren't projected on, so their neighbours' counts and shares take in part of that weight."]}, "run_times": {"this_property": ["Our DFT code, r²SCAN single point with density of states (20 atoms, 300 k-points, 1,296-point k-mesh for the density of states): 61 s on 16 vCPUs (Intel Xeon)."]}}